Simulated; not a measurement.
{"formula": "Rb8As2Te", "space_group": "Immm", "property": "refractive index and optical absorption", "method": {"name": "r²SCAN+rVV10 by independent particles, moved to HSE06's gap, without excitons, local fields, phonons or spin–orbit coupling", "program": "dft", "known_error": "In our tests on 54 crystals with direct gaps over 1.2 eV, it missed the refractive index measured below the gap by 3% on average, while Abbe numbers were about a quarter too high, and absorption near the edge was often only half the measured."}, "notes": ["If p, d or f levels of Te form a band edge, spin–orbit coupling mixes them, which can brighten a weak or forbidden transition, though not one that parity forbids, and can shrink the spread between polarisations.", "The remaining notes are on the crystal's structure and ground state.", "Without spin–orbit coupling, a narrow gap in r²SCAN+rVV10 of a compound of Sb, Te, Hg or Tl can be too wide as well as too narrow."], "structure": {"cell": {"a": 5.766, "b": 8.744, "c": 17.496}, "sites": [["Rb", "4g", 0, 0.2935, 0], ["Rb", "4i", 0, 0, 0.1699], ["Rb", "8l", 0, 0.2268, 0.3407], ["As", "4j", 0.5, 0, 0.318], ["Te", "2b", 0, 0.5, 0.5]], "relaxed_in": "r²SCAN+rVV10", "starting_structure": "a calculated one from the Alexandria database"}, "values": {"refractive_index_at_long_wavelengths": 2.38, "electronic_permittivity": 5.66, "refractive_index_at_589_nm": 2.72, "refractive_index_at_589_nm_by_polarisation": {"along a": 2.79, "along b": 2.64, "along c": 2.77}, "birefringence_at_long_wavelengths": 0.039, "birefringence_at_589_nm": 0.15, "abbe_number": null, "onset_of_direct_absorption_at_1_per_μm_eV": 1.16, "onset_above_band_gap_eV": 0.33, "onset_of_direct_absorption_at_10_per_μm_eV": 2.09, "direct_absorption_at_589_nm_per_μm": 11, "efficiency_of_an_ideal_solar_cell_0.5_μm_thick_by_direct_absorption_percent": 21.4}, "ground_state": {"method": "r²SCAN+rVV10", "program": "dft", "energy_above_hull_meV_per_atom": 0, "magnetic_order": "none"}, "notes_on_the_results": {"notes": ["Every transition is moved up by 0.26 eV, which makes the least direct gap 0.96 eV, as in HSE06. The band gap in HSE06 is 0.84 eV, and without phonons nothing is absorbed between the two.", "The transition across r²SCAN+rVV10's least direct gap, at Γ, is forbidden or nearly so: its Kane energy 2|p|²/m is under 0.01 eV. The first transition at that point whose mean Kane energy is 1 eV or more lies 0.31 eV higher.", "Some polarisation reaches 1 per μm at 1.04 eV, and at 1.31 eV all of them do, a spread of 0.27 eV. By axis, it is first reached at 1.04 eV along a, 1.26 eV along b and 1.31 eV along c.", "Up to 8 eV, the mean ε₂, smoothed by 0.1 eV, has a peak of 6.2 at 3.5 eV.", "Light of 589 nm lies above the direct gap, so the index there is the real part of a complex one, which we haven't tested and which can change fast with the wavelength. The mean index doesn't rise from 656 nm to 486, where it is 2.58 and 2.58, so it has no Abbe number.", "Sunlight (AM1.5G) offers 52.6 mA/cm² above the band gap of 0.84 eV, of which a film 500 nm thick on a mirror, with no reflection at its front, absorbs 42.5 by direct transitions. With only the radiative loss of a perfect absorber with that gap, a film's efficiency would be 21.4%.", "The onsets share the error of HSE06's gap. In our tests on 27 semiconductors to which it gave under 1 eV, HSE06 missed the measured gap by 0.2 eV on average."]}, "run_times": {"this_property": ["HSE06 single point with band energies (11 atoms, 45 k-points, bands at 6 k-points): 23 s on 16 vCPUs (AMD EPYC).", "r²SCAN+rVV10 single point with independent-particle optics (11 atoms, 72 k-points, 133 bands, k·p interpolation between the k-points): 39 s on 4 vCPUs (AMD EPYC).", "r²SCAN+rVV10 single point with independent-particle optics (11 atoms, 72 k-points, 1 k-point for the optics, 20 empty bands): 28 s on 4 vCPUs (AMD EPYC).", "Together these used 11 vCPU-minutes."]}}